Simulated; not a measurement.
{"step": "COOH* → CO2* + H*", "face": "NiAl(110)", "about": "Part of a network of reactions for the thermal atomic layer deposition of NiAl on itself. The slab was cut from the crystal at rev-vdW-DF2's lattice (a = 2.881 Å), and is 6.2 Å thick, with its lowest 50% of atoms held and Al and Ni outermost. In rev-vdW-DF2 it had the lowest surface energy of 8 endings of 5 low-index faces that aren't polar, each in its smallest cell, at chemical potentials midway between those of the film's equilibria with its two neighbouring solids. In rev-vdW-DF2's tests of this slab with Cl, CO and an adatom, a finer k-mesh than the energies' moved an energy of adsorption by up to 0.02 eV (1.2%), a wider cell (where the site was the same) by 0.01 eV (1.1%), and more held layers by 0.04 eV (2.9%), where the percentages are of those energies' mean size.", "method": "Plane-wave PAW DFT in our DFT code. rev-vdW-DF2 made the structures and vibrations, from starts that learned potentials proposed, and r²SCAN+rVV10, optB88-vdW and RPBE are single points on those structures. optB88-vdW is close kin to rev-vdW-DF2, so their agreement shows little, and RPBE has no dispersion, so it binds large fragments too weakly. A star marks what is adsorbed. Each fragment is alone in its cell on a clean face, where a film that grows is crowded and rough. Energies are electronic, with no zero-point energy unless they say so. The slab is Al32Ni32, with its lowest 32 atoms held, in a cell of 0.94 nm² by 22.5 Å, with a dipole correction. Its k-mesh is 2×2 shifted for structures and 3×3 for energies, which are extrapolated from a Gaussian smearing of 0.2 eV. Each energy had a search for lower electronic states. rev-vdW-DF2's also tested for a magnet, and the other methods have spin only where it found one. Wavenumbers are with the slab held still, so by the reduced mass the stretch of a bond to one of its atoms is too low, by up to about half where that atom is much the lighter. Reactants and products are each at their lowest found, and apart, from runs that aren't among those timed here. Atoms count as bonded within 1.22 times the sum of their covalent radii plus 0.1 Å, and hollows of different stacking aren't told apart.", "search": "The learned potential PET-MAD began 18 scans and 40 guesses with the bonds half made, and refined the lowest, which it also tried at 24 other places. Another learned potential climbed from 32 copies of the lowest tops. DFT tried 3 of the lowest paths, and a lower one may exist. Moves between sites and conformers are taken to be faster than the step. One calculator jumped between all these structures, which is the likely cause of any warning on its trajectory's energy.", "known_errors": ["Against 15 barriers of small molecules on Ru, Rh, Ir and NiAl, derived from measurements (three are those of functionals that match molecular beams, one of them RPBE), the mean absolute error was 0.41 eV (46% of the mean size) in rev-vdW-DF2, 0.50 (55%) in r²SCAN+rVV10, 0.35 (39%) in optB88-vdW and 0.16 (18%) in RPBE. On average rev-vdW-DF2 put the 7 from the gas 0.56 eV (77%) too low, the 5 splittings on the surface 0.29 eV (31%) too low and the 3 recombinations 0.28 eV (22%) too high. In rev-vdW-DF2, 29 differences between them of over 0.2 eV (0.87 on average) were 58% off, and 86% had the right sign. So rev-vdW-DF2 missed our pass mark (0.2 eV and 25%, with differences under 50% off and 85% right in sign). RPBE met it. Trends between faces are barely tested. No measured case had a halogen, a precursor or a large ligand, or was on Mo or a silicide.", "A random 162 steps were searched again on PET-MAD alone, about three times as hard and from another seed. In rev-vdW-DF2 its top was over 0.1 eV lower (about 14% of a typical barrier) in 24, and that much higher in 11. Only 10 of the lower ones were converged saddles that lead to the products, and those were at most 0.5 eV lower.", "As a test of the program alone, VASP made r²SCAN+rVV10 single points on the same structures for 1099 steps of smaller fragments without spin. Its barriers differed from our DFT code's by a mean 0.004 eV (0.6% of their mean size), and by at most 0.03."], "outcome": "The top is a saddle that was converged on DFT's forces, with a negative curvature along its mode. DFT relaxations from its two sides gave the structures before and after it. Those could stop at 0.05 eV/Å, so either may be a shelf and no true minimum.", "top_above_the_reactants_eV": {"rev-vdW-DF2": 0.94, "r²SCAN+rVV10": 0.95, "optB88-vdW": 0.96, "RPBE": 1.26, "range": "0.32 eV, 31% of their mean size (0.02 eV without RPBE)"}, "reaction_energy_eV": {"rev-vdW-DF2": -0.38, "r²SCAN+rVV10": -0.47, "optB88-vdW": -0.39, "RPBE": -0.13, "range": "0.34 eV, 99% of their mean size (0.09 eV without RPBE)", "signs": "agree"}, "rates": {"about": "By transition-state theory, at kT/h over the highest in free energy of the top and the two sides, with no tunnelling, diffusion or count of equivalent paths. Where two fragments meet, a constant is per site, and is to be multiplied by both coverages. The adsorbate's atoms vibrate harmonically on a rigid slab, with imaginary modes and those under 50 cm⁻¹ raised to that, which understates the entropy of what is loosely bound.", "°C": [200, 300, 400], "forward": {"rev-vdW-DF2_zero_point_change_to_the_top_eV": -0.21, "rev-vdW-DF2_prefactor_over_the_top_at_300_°C_per_s": "2.2e+12", "log10_rate_constant_per_s": {"rev-vdW-DF2": [4.5, 5.9, 6.9], "r²SCAN+rVV10": [4.4, 5.8, 6.8], "optB88-vdW": [4.3, 5.7, 6.7], "RPBE": [1.1, 3.1, 4.5], "range": [3.4, 2.8, 2.4], "range_without_RPBE": [0.2, 0.2, 0.2]}}, "backward": {"rev-vdW-DF2_zero_point_change_to_the_top_eV": -0.04, "rev-vdW-DF2_prefactor_over_the_top_at_300_°C_per_s": "5.4e+12", "log10_rate_constant_per_s": {"rev-vdW-DF2": [-1.0, 1.5, 3.2], "r²SCAN+rVV10": [-2.0, 0.6, 2.4], "optB88-vdW": [-1.3, 1.2, 2.9], "RPBE": [-1.7, 0.8, 2.6], "range": [1.0, 0.9, 0.8], "range_without_RPBE": [1.0, 0.9, 0.8]}}}, "in_rev-vdW-DF2": {"apart": {"COOH*": "O to 1 Al; C to 1 Al and 1 Ni", "H*": "H to 1 Al and 2 Ni", "CO2*": "O to 1 Al (×2); C to 2 Al and 1 Ni"}, "along_the_path": {"before": {"eV_against_the_top_on_the_structures_mesh": -0.95, "parting_O3–H4_Å": 0.99, "bonded": "O to 1 Al; C to 1 Al and 1 Ni"}, "top": {"eV_against_the_top_on_the_structures_mesh": 0.0, "parting_O3–H4_Å": 1.27, "bonded": "O to 1 Al (×2); C to 1 Al and 1 Ni; H to 1 Ni"}, "after": {"eV_against_the_top_on_the_structures_mesh": -1.4, "parting_O3–H4_Å": 3.17, "bonded": "O to 1 Al (×2); C to 2 Al and 1 Ni; H to 1 Al and 2 Ni"}}, "at_the_top": {"bonds_to_the_slab_Å": {"O1–Al(s)": [1.9], "C2–Ni(s)": [1.86], "C2–Al(s)": [2.41], "O3–Al(s)": [1.98], "H4–Ni(s)": [1.79]}, "own_bonds_Å": {"O1–C2": 1.29, "C2–O3": 1.38}, "bader_charge_e": -1.26, "bader_charges_e": {"O1": -1.29, "C2": 0.98, "O3": -1.15, "H4": 0.21}, "work_function_eV": {"clean": 4.89, "with_it": 5.0}, "d_band_centre_of_the_bonded_atoms_when_clean_eV": -1.53, "largest_move_of_a_slab_atom_Å": 0.31, "wavenumbers_cm-1": "1299i 144 204 262 340 360 458 685 890 985 1171 1294", "structure_Å": "O1 0.00 0.00 1.75; C2 -0.62 1.03 1.29; O3 -1.95 1.11 1.67; H4 -2.46 -0.01 1.35; Al(s) 0.83 -0.48 0.10; Ni(s) -0.01 2.10 -0.11; Al(s) -2.64 2.00 0.04; Ni(s) -1.95 -0.67 -0.23"}}, "run_times": ["a search for a fragment's poses with the learned potential PET-MAD (68 atoms): 371 s on 16 vCPUs (AMD EPYC).", "a search for a step's saddles with the learned potential PET-MAD (68 atoms): 1,346 s on 16 vCPUs (AMD EPYC).", "rev-vdW-DF2 search for a saddle and its ends in our DFT code, with the learned potential PET-MAD choosing the steps, 2 runs (68 atoms): 424 to 458 s each on 16 vCPUs (AMD EPYC).", "rev-vdW-DF2 relaxation of a slab in our DFT code (64 atoms): 23 s on 16 vCPUs (AMD EPYC).", "rev-vdW-DF2 single point on a slab in our DFT code, with a search for lower electronic states, 3 runs (64 to 68 atoms): 11 to 168 s each on 16 vCPUs (AMD EPYC).", "r²SCAN+rVV10 single point on a slab in our DFT code, with a search for lower electronic states, 2 runs (64 to 68 atoms): 71 to 82 s each on 16 vCPUs (AMD EPYC).", "optB88-vdW single point on a slab in our DFT code, with a search for lower electronic states, 2 runs (64 to 68 atoms): 18 to 39 s each on 16 vCPUs (AMD EPYC).", "RPBE single point on a slab in our DFT code, with a search for lower electronic states, 2 runs (64 to 68 atoms): 17 to 27 s each on 16 vCPUs (AMD EPYC).", "searches for saddles and their ends with a learned potential, and not DFT (68 atoms): 13 s on one shared H100.", "rev-vdW-DF2 force constants of an adsorbate by finite differences in our DFT code (68 atoms): 253 s on 16 vCPUs (AMD EPYC)."]}